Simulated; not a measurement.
{"formula": "CrRu3", "space_group": "P6_3/mmc", "property": "orbital make-up of the electronic states", "method": {"name": "r²SCAN, with Löwdin's projections of the states", "program": "our DFT code", "known_error": "In our tests on 61 crystals, our DFT code and VASP agreed within 0.05 eV on a centre and 1 point on a share nine times in ten, but another choice of orbitals often changes a share by 10 to 60% of itself, and typically moves a centre by 0.1 eV, or by 0.3 for an early metal's d and 0.7 for a metal's p."}, "notes": ["Our DFT code projects the states on free atoms' orbitals, made orthogonal by Löwdin's method, and our own script averages over energy, so counts and shares are approximate.", "A shell's centre is the mean energy of the middle 80% of its filled states, over all its element's atoms, and its marks are the means around their 10% and 90% points. Its count includes its share of the bonds, so a formally empty shell has one too.", "Energies are from the Fermi level, and states are counted down to −12 eV, or −17 for Cr 3d. A shell may have gaps between its marks, so its centre is a mean and needn't be a level. Weight in a distant band can pull a mark far out, and the centre too.", "Densities of states are of both spins, and are converged to about 5%, except beside narrow peaks and in dips. Those at the Fermi level are averaged over about 0.1 eV, so beside a steep edge they take in its tail.", "The rest of the states lies in shells that aren't named, such as most elements' outer s, or in no orbital, as between the atoms. Most metals' empty p shells aren't projected on, so their neighbours' counts and shares take in part of that weight.", "The remaining notes are on the crystal's structure and ground state.", "r²SCAN puts the magnetic metals Cr, Fe and Co too low in energy beside many of their compounds, so one that has been made can seem unstable, most of all where that element is among its competing phases.", "r²SCAN can give a metal moments that are too large, or that the real one lacks, and can choose the wrong order."], "values": {"filled_shells": {"Cr 3d": {"electrons_per_atom": 4.9, "centre_eV": -2.13, "lower_mark_eV": -4.7, "upper_mark_eV": -0.4}, "Ru 4d": {"electrons_per_atom": 7.2, "centre_eV": -2.91, "lower_mark_eV": -5.2, "upper_mark_eV": -0.7}}, "states_at_the_fermi_level_per_eV_per_atom": 0.76, "mean_states_per_eV_per_atom_in_ranges_from_the_fermi_level": {"−1.5 to 0 eV": 1.3, "−0.3 to 0 eV": 1.19, "0 to 0.3 eV": 0.55, "0 to 1.5 eV": 0.78}, "shares_at_the_fermi_level_percent": {"Ru 4d": 64, "Cr 3d": 25, "the rest": 11}, "states_at_the_fermi_level_per_eV_per_atom_of_its_element": {"Cr 3d": 0.77, "Ru 4d": 0.65}}, "structure": {"cell": {"a": 5.392, "c": 4.26}, "sites": [["Cr", "2c", "1/3", "2/3", 0.25], ["Ru", "6h", 0.8322, 0.6644, 0.25]], "relaxed_in": "r²SCAN", "starting_structure": "a calculated one, made by putting other elements into a structure from the Materials Project or the Crystallography Open Database and relaxing it with the learned potential PET-OMat"}, "ground_state": {"method": "r²SCAN", "program": "our DFT code", "energy_above_hull_meV_per_atom": 41, "magnetic_order": "ferrimagnetic"}, "notes_on_the_results": {"notes": ["Within 1.5 eV of the Fermi level the density of states, per eV and atom and averaged over about 0.1 eV, is highest (1.58) at −1.10 eV. Within 1.5 eV of the Fermi level it is lowest (0.51) at +0.15 eV."]}, "run_times": {"this_property": ["Our DFT code, r²SCAN single point with density of states (8 atoms, 8×8×8 k-mesh, 3,136-point k-mesh for the density of states, spin-polarised): 26 s on 16 vCPUs (AMD EPYC)."]}}